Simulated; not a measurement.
{"formula": "Cu2AuGeSe4", "space_group": "I-42m", "property": "plasma frequency and Fermi velocity", "method": {"name": "r²SCAN", "program": "The DFT code and BoltzTraP2 26.3.1", "known_error": "In our tests on 28 metals, its plasma frequencies missed the measured ones by 13% in the median and were mostly too high, most of all in the magnets Fe and FeSn, at 1.7 and 2.6 times the measured."}, "notes": ["BoltzTraP2 interpolated the bands from 114 irreducible k-points. The sums over the Fermi surface are at 300 K, without spin–orbit coupling. The plasma frequency is Drude's, unscreened. All electrons are taken to have one mean free path λ, which isn't calculated. Correlations that make electrons heavier are left out."], "values": {"plasma_frequency_eV": 2.68, "rms_fermi_velocity_1e5_m_per_s": 3.12, "resistivity_times_mean_free_path_1e-16_ohm_m2": 23.3, "lowest_plasma_frequency_eV": 2.57, "highest_plasma_frequency_eV": 2.74, "resistivity_times_mean_free_path_along_best_axis_1e-16_ohm_m2": 22.2, "resistivity_times_mean_free_path_along_worst_axis_1e-16_ohm_m2": 26.1}, "structure": {"cell": {"a": 5.716, "c": 10.932}, "sites": [["Cu", "4d", 0, 0.5, 0.25], ["Au", "2a", 0, 0, 0], ["Ge", "2b", 0, 0, 0.5], ["Se", "8i", 0.2375, 0.2375, 0.367]], "relaxed_in": "r²SCAN", "starting_structure": "a calculated one from the Alexandria database"}, "ground_state": {"method": "r²SCAN", "program": "dft", "energy_above_hull_meV_per_atom": 50, "magnetic_order": "none"}, "notes_on_the_results": {"notes": ["The plasma frequency is 2.74 eV in the ab plane and 2.57 along c, with a root mean square of 2.68. On their own k-mesh, these sums have 0.63 states per eV and atom at the Fermi level.", "The resistivity times λ is 22.2 × 10⁻¹⁶ Ω m² in the ab plane and 26.1 along c, with a harmonic mean of 23.3."]}, "run_times": {"this_property": ["r²SCAN single point with band energies, 2 runs (8 atoms, 245 k-points): 24 s (bands at 50 k-points) and 36 s (bands at 114 k-points) on 4 vCPUs (AMD EPYC).", "r²SCAN single point with band energies (8 atoms, 245 k-points, bands at 320 k-points): 25 s on 16 vCPUs (AMD EPYC).", "BoltzTraP2, band interpolation and Boltzmann transport, 2 runs (8 atoms, 3 bands): 2 s (50 irreducible k-points) and 2 s (114 irreducible k-points) on 4 vCPUs (Intel Xeon).", "Together these used 11 vCPU-minutes."]}}